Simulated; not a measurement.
{"formula": "Ag2S2O7", "space_group": "P-1", "property": "lattice thermal conductivity", "of": {"temperature_K": 300}, "method": {"name": "the phonons' Boltzmann equation with three-phonon, four-phonon and isotope scattering, and wave-like tunnelling between branches, on forces from r²SCAN", "program": "The DFT code, phono3py 4.13 and FourPhonon 1.3, with our own scripts for the force constants", "known_error": "In our tests near 300 K, some in PBEsol, crystals that were too anharmonic for this method or had imaginary modes came out at 0.3 to 4 times the measured value."}, "notes": ["The crystal is taken as perfectly ordered, and any mixing of its elements on one kind of site, as in a solid solution, would usually lower the conductivity, and greatly if their masses differ widely.", "An element's sites are numbered in the order in which the structure lists them.", "Wavevectors q are in the reciprocal axes of the conventional cell.", "The remaining notes are on the crystal's structure and ground state.", "r²SCAN puts Cu's and Ag's filled d levels too high, so such a compound's gap is typically 0.8 to 1.5 eV too narrow, and can close."], "caution": "Some of these results are doubtful; see the notes after them.", "structure": {"cell": {"a": 6.783, "b": 6.818, "c": 6.924, "alpha": 87.13, "beta": 63.37, "gamma": 85.08}, "sites": [["Ag", "2i", 0.2022, 0.3806, 0.2889], ["Ag", "2i", 0.205, 0.8697, 0.9328], ["S", "2i", 0.2895, 0.3759, 0.777], ["S", "2i", 0.3012, 0.8766, 0.3793], ["O", "2i", 0.1431, 0.9025, 0.6031], ["O", "2i", 0.1612, 0.4405, 0.663], ["O", "2i", 0.1804, 0.2393, 0.9578], ["O", "2i", 0.2374, 0.7498, 0.2573], ["O", "2i", 0.3836, 0.5313, 0.8376], ["O", "2i", 0.3941, 0.0557, 0.2632], ["O", "2i", 0.4931, 0.2481, 0.5909]], "relaxed_in": "r²SCAN", "starting_structure": "a calculated one from the Materials Project"}, "values": {"conductivity_W_per_m_K": null}, "ground_state": {"method": "r²SCAN", "program": "dft", "energy_above_hull_meV_per_atom": 0, "magnetic_order": "none"}, "notes_on_the_results": {"notes": ["The conductivity isn't settled, since at 300 K the calculated widths of its phonons are on average 26.4% of their frequencies, counting none as over 100%, and we trust this perturbation theory only up to 8%. Without four-phonon scattering, whose calculated rates are unsure once they are so high, the mean width would be 9.2%. The fitted force constants give no imaginary phonon.", "The solution itself came to 0.66 W/(m K), as a mean over directions. That and the figures below may be far off, and count as no values. In our tests, crystals that were too anharmonic mostly came out at 0.4 to 0.9 times their measured conductivities, but CuI at 4 times. The force constants were fitted to the forces in 142 randomly displaced supercells, with Born charges found by perturbation theory with r²SCAN.", "By direction, the solution came to 0.65 W/(m K) along a, 0.69 along b and 0.64 along c, and its principal values are 0.63, 0.65 and 0.71. The lowest lies 25° from a.", "The heat capacity is 2.21 MJ/(m³ K). In displacements as large as classical thermal motion's, the cubic forces are 14% of the harmonic ones. The strongest bonds set that figure, which says little of a loosely held atom. Over all the modes, most of which carry little heat, the phonons' widths are on average 26.4% of their frequencies, and would be 9.2% without four-phonon scattering. Four-phonon collisions make 44% of the scattering of those that carry the heat.", "Half of the heat is carried by phonons below 73 cm⁻¹, and nine tenths below 558, in a spectrum that reaches 1312 and whose widest gap runs from 795 to 1013. Half is carried by free paths of over 1.3 nm, in modes that hold 2.1% of the heat capacity. Half is carried by phonons that are faster than 1.4 km/s, and half by those that live longer than 0.95 ps. These medians follow whichever modes still carry the heat, so more scattering can raise them.", "By frequency, in steps of 100 cm⁻¹ from zero, the shares of the heat are 54, 8, 1, 2, 1, 29, 1 and 4%, with 1% above 800. By branch, counted from the lowest at each wavevector, the first 6 carry 16, 15, 6, 2, 2 and 1%, and the other 60 together 58%.", "These are the 8 modes with the largest shares of the heat on this mesh of 343 wavevectors, each with its number of equivalent wavevectors, its frequency, speed and lifetime, and their joint share: branch 2 at q = (0, 1/7, 0), ×2, 12 cm⁻¹, 1.8 km/s, 6.1 ps, 1.8%; branch 1 at q = (0, 0, 1/7), ×2, 10 cm⁻¹, 1.7 km/s, 5.9 ps, 1.7%; branch 2 at q = (0, 0, 1/7), ×2, 14 cm⁻¹, 1.7 km/s, 5.5 ps, 1.6%; branch 1 at q = (1/7, 0, 0), ×2, 9 cm⁻¹, 1.6 km/s, 6.5 ps, 1.5%; branch 45 at q = (0, 1/7, 0), ×2, 539 cm⁻¹, 5.4 km/s, 1.5 ps, 1.4%; branch 3 at q = (0, 0, 1/7), ×2, 28 cm⁻¹, 3.6 km/s, 0.99 ps, 1.2%; branch 1 at q = (0, 1/7, 1/7), ×2, 16 cm⁻¹, 1.6 km/s, 5.5 ps, 1.1%; branch 2 at q = (1/7, 0, 1/7), ×2, 16 cm⁻¹, 2.1 km/s, 2.3 ps, 1.1%. The modes nearest Γ also stand for the longer waves that the mesh misses, so their shares, and those of the lowest frequencies, depend on the mesh. The four-phonon rates are sampled at random, so the lifetime and share of a mode that is scattered mostly that way can be far off.", "It would be 29% higher without four-phonon scattering, the same with one isotope of each element, and the same by relaxation times. Tunnelling between modes gives 76% of it, or 0.50 W/(m K), which is left out of the shares of the heat above. In grains of 100 nm, whose walls scatter every phonon, it is 0.66 W/(m K), or 100% as much. That includes 0.50 W/(m K) of tunnelling, which was calculated again with the walls' scattering added to the modes' widths. Of the heat in those grains, tunnelling aside, half is carried below 76 cm⁻¹ and nine tenths below 558, and the lowest three branches carry 36%. With tunnelling, the conductivity within such a grain is 0.64 W/(m K) along a, 0.68 along b and 0.64 along c. Tunnelling isn't calculated again for the mean values without four-phonon scattering and with one isotope of each element, but is held at 0.50 W/(m K).", "By the fitted force constants, the lowest optical mode at Γ is 34 cm⁻¹, with 80% of its kinetic energy on Ag (48% on Ag2 and 33% on Ag1) and 15% on O; and the lowest mode of the waves that double the cell, at q = (0, 1/2, 0), is 19 cm⁻¹, with 58% of its kinetic energy on Ag (57% on Ag2) and 34% on O (14% on O1). Under 40 cm⁻¹ the fit can be off by tens of cm⁻¹, and can hide a weak instability. A mode can be low because its atoms are heavy, so these shares needn't show which atom is held most loosely.", "At 300 K its phonons are strongly damped. Heat then also shifts their frequencies, which is left out, and can change the value by a third or more. The widths and the four-phonon share may be too high, and the conductivity too low, since the crystal has stiff bonds, with phonons up to 1312 cm⁻¹, and where such bonds swing, as in a molecular ion, this method can overstate four-phonon scattering.", "A separate calculation of its harmonic spectrum, by frozen waves, found no imaginary mode at its own wavevectors."]}, "run_times": {"this_property": ["Drawing of randomly displaced supercells: 4 s on 4 vCPUs (AMD EPYC).", "r²SCAN single point, 120 runs: from 8 s (110 atoms, 2 k-points) to 37 s (110 atoms, 2×2×2 k-mesh) on 16 vCPUs (AMD EPYC), summing to 30 min.", "r²SCAN single point, 26 runs: from 14 s (66 atoms, 2 k-points) to 23 s (66 atoms, 4 k-points) on 4 vCPUs (AMD EPYC), summing to 8.6 min.", "r²SCAN DFPT permittivity and Born charges with their ground state (22 atoms, 36 k-points, further k-points of its own for the field's response): 34 s on 16 vCPUs (AMD EPYC).", "phono3py and FourPhonon, phonon Boltzmann transport with three-phonon scattering and randomly sampled four-phonon processes, after a fit of force constants to given forces (22 atoms, 343 three-phonon q-points): 24 min on 16 vCPUs (Intel Xeon).", "Together these used 15 vCPU-hours."]}}